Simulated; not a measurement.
{"formula": "Zn4TeSe3", "space_group": "R3m", "property": "self-trapping of a carrier as a small polaron", "of": {"carrier": "hole"}, "method": {"name": "r²SCAN+rVV10 supercell at one k-point, searched from several distortions in PBEsol, with the carrier's self-interaction avoided by taking its energy from an orbital of the distorted, neutral cell and its forces from a run with a twentieth of it", "program": "VASP 6.6.1, with our DFT code for the permittivities", "known_error": "In 34 cases in oxides and halides, of which only three were free holes, it agreed with measurement on whether a carrier traps itself."}, "notes": ["Only a few of the crystal's bonds and sites were distorted, so a trap elsewhere isn't ruled out.", "The values leave out spin–orbit coupling.", "The remaining notes are on the crystal's structure and ground state.", "Without spin–orbit coupling, a narrow gap in r²SCAN+rVV10 of a compound of Sb, Te, Hg or Tl can be too wide as well as too narrow.", "With spin–orbit coupling a gap in r²SCAN+rVV10 is usually too narrow, so it needn't be nearer the real one than the gap without."], "structure": {"cell": {"a": 4.07, "c": 39.843}, "sites": [["Zn", "3a", 0, 0, 0], ["Zn", "3a", 0, 0, 0.2418], ["Zn", "3a", 0, 0, 0.4943], ["Zn", "3a", 0, 0, 0.7469], ["Te", "3a", 0, 0, 0.3077], ["Se", "3a", 0, 0, 0.061], ["Se", "3a", 0, 0, 0.5557], ["Se", "3a", 0, 0, 0.8083]], "relaxed_in": "r²SCAN+rVV10", "starting_structure": "a calculated one from the Alexandria database"}, "values": {"trapping_energy_eV": 0.0}, "ground_state": {"method": "r²SCAN+rVV10", "program": "our DFT code", "energy_above_hull_meV_per_atom": 23, "magnetic_order": "none"}, "notes_on_the_results": {"notes": ["The supercell has 56 atoms, and its images lie 10.8 Å apart. In that cell, at one mean-value k-point, away from Γ, VASP relaxed six starting distortions with PBEsol, in which none bound the hole, and then the likeliest of them with r²SCAN+rVV10. In r²SCAN+rVV10, at that k-point, the undistorted cell's highest filled orbital is 71% on Te, 24% on Zn and 6% on Se, counting only what lies within spheres about the atoms.", "No self-trapped hole was found. From the likeliest starting structure it spread too far to count as localised in both functionals, even when the forces that it exerts on the atoms were artificially increased. So the trapping energy is given as 0. A large polaron, wider than the cell, isn't ruled out.", "A starting distortion around a single atom was calculated for Te, Zn and Se. A lower state may have been missed, since the starting structures covered two of the four sites of Zn and one of the three sites of Se. The valence-band top is mixed with Zn's 3d levels, which r²SCAN+rVV10 puts too high. That favours a free hole, so a hole that would trap itself may have been missed."]}, "run_times": {"this_property": ["Our DFT code, r²SCAN single point, 2 runs (8 atoms): 8 s (64 k-points) and 9 s (256 k-points) on 4 vCPUs.", "Our DFT code, r²SCAN single point with band energies, 2 runs (8 atoms, 64 k-points): 7 s (bands at 3 k-points) and 22 s (bands at 48 k-points) on 4 vCPUs (Intel Xeon).", "Our DFT code, r²SCAN DFPT Γ-point phonons, permittivity and Born charges with their ground state (8 atoms, 128 k-points, 432-point k-mesh for the density and further k-points of its own for the field's response): 63 s on 16 vCPUs (AMD EPYC)."]}}